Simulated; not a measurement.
{"film": "amorphous In–Ga–Zn oxide (In:Ga:Zn = 3:1:2)", "defect": "an oxygen vacancy", "method": "Plane-wave PAW DFT in VASP 6.6.1, with the potentials In_d, Ga_d_GW, Zn, O and H, at 450 eV, in a periodic amorphous cell of about 72 metal atoms, made self-consistent at the one k-point (¼, ¼, ¼). Each run begins with a rough one in PBEsol, which in a charged cell gives a BRMIX warning, as it starts from neutral atoms. Every run is a single point at a structure that r²SCAN relaxed in our DFT code, in a cell that a learned potential had quenched. A defect's structure is a minimum from a search about one site. It needn't be the lowest there, nor its charge the stable one. The cell has one defect for about 100 O, and a uniform background cancels any charge. Its O are matched to the perfect film's by the least movement, which also names any vacant site, and a distance from the defect is from the nearest of that site and its H. r²SCAN and LAK are meta-GGAs, and HSE06 is a screened hybrid. A shift is a core electron's binding energy, as XPS sees it, less its element's mean in the perfect cell. An initial-state shift has no hole, and is that of the depth of r²SCAN's 1s level, for the metals too. A shift with the hole comes from the cost in total energy of taking an electron from one atom's O 1s, In 3d, Ga 2p or Zn 2p shell and out of the cell, while the valence electrons relax, without spin, and the atoms and the other core electrons are held. That cost less the 1s level's depth is set against its mean over eight O, or two atoms of that metal, drawn at random from the perfect cell, and the difference is added to the initial-state shift. A defect's cell is aligned with the perfect one on the levels of the half of the atoms that lie furthest from the defect. The atoms described are any hydroxyl's O, the nearest metal to any H on metal and, where electrons are trapped, the nearby metal or pair of metals whose spheres gain most s electrons in r²SCAN. Beside an H, those must also match the metals that hold the electrons in our DFT code. If that leaves no O or no metal, the most changed one is added, which is that within 4 Å whose 1s level the defect moves most, up or down. In, Ga and Zn count as bonded to O within 2.65, 2.35 and 2.5 Å, and to H within 2.45, 2.2 and 2.25, and H to O within 1.3.", "film's_making": "The film is modelled by 7 cubic, periodic and stoichiometric cells of 168 atoms, with no surface and no hydrogen of their own. A learned potential cooled each from a melt, at 10 K/ps from 1,900 to 700 K, at no pressure. 1 more of this film's cells was dropped for beginning to crystallise. r²SCAN relaxed the cells to zero pressure, though a cube keeps a shear stress of about 1 GPa, and aged them: it put a vacancy (neutral, and +2) or a proton at each O, or a hydride beside each metal atom, relaxed, undid that and relaxed again, and kept any form that was over 0.04 eV lower with no O–O or metal–metal bond. A wider search can still find lower ones. A sputtered or ALD film isn't made so, and its structure may differ.", "known_errors": "An initial-state shift can have the wrong sign beside a defect: in our first 450 or so defects, r²SCAN's hole added 0.4 to 1.0 eV at a hydroxyl, and took 0.3 to 1.0 eV from a metal with trapped electrons, 0.2 ± 0.1 from a hydride's metal and 0.1 ± 0.2 from an O beside a vacancy. Beside a charged defect that was alone, with no free carriers, the shifts would be roughly 0.2 eV higher for each positive charge and lower for each negative one, which can be 100% of them, and that isn't added. The few drawn atoms leave the zero of the shifts with a hole unsure by about 0.04 eV, or 8% of a shift of 0.5 eV. In five defects' cells, a cutoff of 600 eV or four k-points moved r²SCAN's shifts by at most 0.01 eV, or 2% of their mean size. Between gases, such shifts were within about 5% of those of PySCF with all electrons, though each metal had only two or three gases. No larger cell was tried, and no second code has repeated a film.", "lab_check": "Against hydroxyls' measured O 1s shifts in eight crystalline hydroxides and oxyhydroxides, r²SCAN's were 14% (0.16 eV) off on average, mostly too small, which passes our bar of 25%. LAK's and HSE06's were 12% off. In amorphous InGaZnO₄, ZnGa₂O₄ and ZnAl₂O₄, seven separations of O 1s from a metal's line, less the same in that metal's own oxide, were 92% (0.23 eV) off in r²SCAN, which misses that bar, though the sources themselves scatter by 0.1 to 0.3 eV. The shifts of metal–metal bonds in GaSe and InSe had the right sign and were 33% too small, but are too few for a test. No shift at a vacancy or a hydride was checked.", "series": "XPS shifts: oxygen vacancies in amorphous In–Ga–Zn oxide (In:Ga:Zn = 3:1:2)", "cell": {"name": "cell 7, site 147", "atoms_with_no_defect": "In36 Ga12 Zn24 O96", "side_Å": 12.89, "film's_density_g/cm³": 6.19}, "charge": "+2", "metals_about_the_vacant_site_in_the_perfect_film": "InGaZn", "atoms_within_4_Å_of_the_defect_or_described_below,_by_their_numbers_in_this_cell,_xyz_in_Å": "the vacant site: 0.00 0.00 0.00; Zn 71: 1.27 0.82 1.04; Ga 44: -1.51 1.27 -0.33; O 131: 0.11 2.05 -0.02; O 89: -1.93 -0.55 -0.49; In 6: -0.92 -2.38 -0.48; O 148: 2.58 -0.51 0.32; O 152: 0.39 0.30 2.65; O 136: 0.67 -1.76 -2.01; O 145: -2.42 1.29 1.29; In 26: 2.19 -2.36 -0.57; In 23: 1.71 -0.18 -2.95; O 114: 2.57 1.39 -1.78; O 101: -2.33 2.01 -1.88; In 16: -1.56 0.69 3.19; O 160: -1.90 -2.81 1.32; O 115: 0.68 -3.66 0.11; In 35: -3.38 -1.24 1.13; O 150: 0.27 1.14 -3.63; O 94: 2.56 2.20 1.76", "about_this_form": ["This form is a minimum in r²SCAN, but not in HSE06. Relaxing it in HSE06 in our DFT code led to another structure, with a move of 0.6 Å. All values here, HSE06's included, are at r²SCAN's structure."], "atoms": [{"line": "O 1s of atom 89", "is": "the most changed O within 4 Å", "neighbours_(and_how_many_O_each_metal_has)": "Ga at 1.88 Å (4 O), In at 2.08 Å (5 O), Zn at 2.16 Å (4 O), In at 2.28 Å (6 O)", "from_the_defect_Å": 2.06, "in_the_perfect_film": "Zn at 1.92 Å (4 O), Ga at 2.06 Å (5 O), In at 2.11 Å (6 O), In at 2.12 Å (6 O)", "moved_from_there_Å": 0.6, "initial-state_shift_in_r²SCAN_eV": 0.49, "of_which_the_change_from_the_perfect_film_eV": 0.67, "shift_with_the_hole_eV": {"r²SCAN": 0.54, "LAK": 0.56, "HSE06": 0.57}}, {"line": "In 3d of atom 6", "is": "the most changed metal within 4 Å", "neighbours": "O at 2.05, 2.08, 2.09, 2.14 and 2.29 Å; nearest metal Ga at 3.03 Å", "from_the_defect_Å": 2.59, "in_the_perfect_film": "O at 2.12, 2.15, 2.16, 2.16, 2.23 and 2.27 Å; nearest metal Ga at 3.10 Å", "moved_from_there_Å": 0.42, "initial-state_shift_in_r²SCAN_eV": 0.29, "of_which_the_change_from_the_perfect_film_eV": 0.44, "shift_with_the_hole_eV": {"r²SCAN": 0.29, "LAK": 0.3, "HSE06": 0.33}}], "other_atoms_within_4_Å": {"columns": "the atom (and its neighbours), its distance from the defect in Å, its initial-state shift in r²SCAN, and the change in that from the perfect film, in eV", "rows": ["Zn 71 (4 O) 1.83 -0.15 -0.04", "Ga 44 (4 O, was 5 O) 2.00 0.32 0.24", "O 131 (InGaZn, was InGa2Zn) 2.06 0.05 0.17", "O 148 (In2Zn) 2.65 -0.01 -0.06", "O 152 (In2Zn) 2.70 -0.48 -0.15", "O 136 (In3Ga) 2.76 0.86 0.16", "O 145 (InGa2, was In2Ga2) 3.03 0.19 -0.19", "In 26 (5 O) 3.27 0.20 -0.05", "In 23 (5 O) 3.41 0.39 -0.02", "O 114 (In3Zn) 3.41 -0.20 0.00", "O 101 (GaZn3) 3.61 0.76 0.33", "In 16 (6 O, was 5 O) 3.61 0.15 -0.08", "O 160 (In3Zn) 3.64 0.20 0.23", "O 115 (In4) 3.72 0.16 0.23", "In 35 (6 O) 3.77 0.08 0.31", "O 150 (In2Zn2) 3.81 -0.06 -0.01", "O 94 (In2Zn2) 3.81 0.03 -0.11"]}, "initial-state_shifts_in_r²SCAN_of_the_cell's_95_O": {"mean_change_from_the_perfect_film_of_the_12_within_4_Å_eV": 0.11, "greatest_eV": {"here": 1.02, "at_the_same_sites_in_the_perfect_film": 0.93}, "number_over_+0.8_eV": {"here": 3, "at_the_same_sites_in_the_perfect_film": 1}}, "rough_addition_to_the_shifts_beside_the_defect_if_it_were_alone,_with_no_background_or_free_carriers,_as_a_point_charge_in_the_film's_calculated_static_permittivity_eV": 0.37, "mean_seconds_for_one_hole_on_16_vCPUs,_with_the_last_two_starting_from_r²SCAN's_orbitals": {"the start in PBEsol": 254, "r²SCAN": 468, "LAK": 616, "HSE06": 3318}, "run_times": ["r²SCAN ground state, with core levels and field gradients, in VASP, 2 runs (167 to 168 atoms): 420 to 721 s each on 16 vCPUs (AMD EPYC).", "single points with a core hole in r²SCAN, then LAK, then HSE06, in VASP, 2 runs (167 atoms): 4,305 to 5,011 s each on 16 vCPUs (AMD EPYC, Intel Xeon).", "LAK ground state, with core levels and field gradients, in VASP (167 atoms): 742 s on 16 vCPUs (AMD EPYC).", "HSE06 ground state, with core levels and field gradients, in VASP (167 atoms): 3,793 s on 16 vCPUs (AMD EPYC)."]}